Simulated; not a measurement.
{"formula": "Mg2ZnAs2", "space_group": "P3m1", "property": "band gap under pressure", "method": {"name": "r²SCAN, from cells of slightly less and more volume with the shape and atoms relaxed, at 0 K", "program": "dft", "known_error": "In our tests of r²SCAN on nine mostly stiff crystals without moments, the gap's dE/d ln V was on average 1.0 eV from the measured one and its dE/dP 7 meV per GPa, though a soft crystal's error per GPa can be many times that."}, "caution": "Some of these results are doubtful; see the notes after them.", "structure": {"cell": {"a": 4.142, "c": 6.735}, "sites": [["Mg", "1a", 0, 0, 0], ["Mg", "1b", "1/3", "2/3", 0.3626], ["Zn", "1c", "2/3", "1/3", 0.7362], ["As", "1a", 0, 0, 0.6083], ["As", "1c", "2/3", "1/3", 0.1384]], "relaxed_in": "r²SCAN", "starting_structure": "a calculated one from the Materials Project"}, "values": {"gap_slope_with_pressure_meV_per_GPa": 9.3, "gap_slope_with_log_volume_eV": -0.58, "least_direct_gap_slope_with_log_volume_eV": -3.44, "hydrostatic_bulk_modulus_GPa": 62.8}, "ground_state": {"method": "r²SCAN", "program": "dft", "energy_above_hull_meV_per_atom": 9, "band_gap_eV": 0.97, "magnetic_order": "none"}, "notes_on_the_results": {"notes": ["With 2% less and more volume (steps of 0.02 in ln V), and the shape and atoms relaxed, the pressure changes by +1.31 and −1.20 GPa, which is a bulk modulus of 62.8 GPa. Each 1% of volume changes a by 0.29% and c by 0.43%.", "The r²SCAN gap changes by +11 meV when squeezed and by −12 meV when stretched, so dE/d ln V is −0.58 eV and dE/dP is 9.3 meV per GPa.", "The least direct gap changes by +67 meV when squeezed and by −70 meV when stretched, so its dE/d ln V is −3.44 eV and its dE/dP is 54.7 meV per GPa.", "A slope of under 1 eV in the volume is within the method's error, so even its sign is unsure.", "The remaining notes are on the crystal's structure and ground state.", "At its size, the gap in r²SCAN is typically 20 to 40% too narrow, by our tests, and can be under half the real one."]}, "run_times": {"this_property": ["r²SCAN relaxation in a fixed cell, 5 runs (5 atoms, 450 k-points): from 17 s (2 steps) to 23 s (4 steps) on 4 vCPUs (AMD EPYC), summing to 98 s.", "r²SCAN single point with band energies, 3 runs (5 atoms, 144 k-points): from 7 s (bands at 48 k-points) to 10 s (bands at 47 k-points) on 4 vCPUs (AMD EPYC), summing to 25 s.", "Together these used 8.2 vCPU-minutes."]}}